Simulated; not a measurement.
{"formula": "Na3HfF8", "space_group": "Cmcm", "property": "electric field gradients and quadrupole couplings", "method": {"name": "r²SCAN", "program": "dft", "known_error": "In our tests on 74 crystals, none a known magnet or with a U, 83 quadrupole couplings lay typically 10% from the measured ones, but small ones can be far off, and in four salts with nearly degenerate d orbitals Fe's Mössbauer splittings were mostly 1.6 to 3 times too large."}, "notes": ["The gradients are for atoms at rest. Vzz is the tensor's principal value of largest size. A coupling is the size of eQVzz/h, for the isotope's tabulated quadrupole moment Q (Stone, IAEA, INDC(NDS)-0833, 2021). A site's number counts its element's sites in the structure's order.", "Spin–orbit coupling is left out, which can move the gradients at and beside Hf. In our tests it moved some heavy elements' by next to nothing, and Bi's in Bi₂Se₃ by over half.", "The gradients are those of the magnetic state, whose order, uneven filling of the orbitals or slight distortion can give a site a gradient or an asymmetry that the structure's symmetry forbids. Where it makes a site's atoms differ, the largest is given. An NQR line leaves out the hyperfine field of that order, which would split it.", "The remaining notes are on the crystal's structure and ground state.", "Where the moments lie on non-metals, the gap in r²SCAN can be far narrower than a hybrid functional's.", "r²SCAN can choose the wrong magnetic order, or give one to a crystal that really has none."], "caution": "The crystal's structure or ground state is in some doubt; see the notes after the results.", "structure": {"cell": {"a": 7.308, "b": 14.195, "c": 7.087}, "sites": [["Na", "4c", 0, 0.0795, 0.25], ["Na", "8g", 0.2316, 0.3899, 0.25], ["Hf", "4c", 0, 0.6424, 0.25], ["F", "8f", 0, 0.0629, 0.5611], ["F", "8f", 0, 0.3662, 0.0335], ["F", "8g", 0.1952, 0.7398, 0.25], ["F", "8g", 0.199, 0.5448, 0.25]], "relaxed_in": "r²SCAN", "starting_structure": "a guess, made by putting other elements into another crystal's structure, and relaxing or resizing it with learned potentials"}, "values": {"sites": {"Na1": {"Vzz_1e21_V_per_m2": 1.58, "asymmetry": 0.44, "Vzz_axis": "along b", "isotope": "23Na", "quadrupole_coupling_size_MHz": 3.97, "highest_NQR_line_MHz": 2.05}, "Na2": {"Vzz_1e21_V_per_m2": -1.18, "asymmetry": 0.51, "Vzz_axis": "along b (towards a neighbouring F)", "isotope": "23Na", "quadrupole_coupling_size_MHz": 2.98, "highest_NQR_line_MHz": 1.55}, "Hf": {"Vzz_1e21_V_per_m2": -5.96, "asymmetry": 0.38, "isotope": "177Hf", "quadrupole_coupling_size_MHz": 486, "highest_NQR_line_MHz": 103}, "F1": {"Vzz_1e21_V_per_m2": 25.9, "asymmetry": 0.01}, "F2": {"Vzz_1e21_V_per_m2": 3.41, "asymmetry": 0.44}, "F3": {"Vzz_1e21_V_per_m2": 2.52, "asymmetry": 0.3}, "F4": {"Vzz_1e21_V_per_m2": 2.93, "asymmetry": 0.69}}}, "ground_state": {"method": "r²SCAN", "program": "dft", "energy_above_hull_meV_per_atom": 52, "magnetic_order": "antiferromagnetic"}, "notes_on_the_results": {"notes": ["The remaining notes are on the crystal's structure and ground state.", "Learned potentials relaxed some other structures of this formula and put them higher, and DFT didn't calculate them, so one may still be lower."]}, "run_times": {"this_property": ["r²SCAN single point with electric field gradients (24 atoms, 120 k-points, spin-polarised): 49 s on 16 vCPUs (Intel Xeon)."]}}